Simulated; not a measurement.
{"formula": "BaMg(CO3)2", "space_group": "R-3", "property": "orbital make-up of the electronic states", "method": {"name": "r²SCAN, with Löwdin's projections of the states", "program": "our DFT code", "known_error": "In our tests on 61 crystals, our DFT code and VASP agreed within 0.05 eV on a centre and 1 point on a share nine times in ten, but another choice of orbitals often changes a share by 10 to 60% of itself, and typically moves a centre by 0.1 eV, or by 0.3 for an early metal's d and 0.7 for a metal's p."}, "notes": ["Our DFT code projects the states on free atoms' orbitals, made orthogonal by Löwdin's method, and our own script averages over energy, so counts and shares are approximate.", "A shell's centre is the mean energy of the middle 80% of its filled states, over all its element's atoms, and its marks are the means around their 10% and 90% points. Its count includes its share of the bonds, so a formally empty shell has one too.", "What a shell has below the lowest energy that is counted, as in the 2s bands of N, O and F, is left out, so its count can be short.", "Energies are from the valence-band top, and states are counted down to −12 eV, or −17 for Ba 5p. A shell may have gaps between its marks, so its centre is a mean and needn't be a level. Weight in a distant band can pull a mark far out, and the centre too.", "The shares of the highest filled and the lowest empty state are means over any states that are degenerate with them. Those within 0.3 eV can differ, since a flatter band nearby can outweigh that state.", "The rest of the states lies in shells that aren't named, such as most elements' outer s, or in no orbital, as between the atoms. Most metals' empty p shells aren't projected on, so their neighbours' counts and shares take in part of that weight.", "The empty d shell of Ba is projected on for the shares, and not for the counts.", "The d shell of Ba is wide enough to take in part of the neighbours' states, so its weight in the filled states can be too high.", "These states are calculated without spin–orbit coupling, which would split Ba 5p.", "The remaining notes are on the crystal's structure and ground state.", "The gap in r²SCAN is typically 20 to 30% too narrow, by our tests."], "values": {"filled_shells": {"Ba 5p": {"electrons_per_atom": 6.0, "centre_eV": -10.83, "lower_mark_eV": -10.9, "upper_mark_eV": -9.8}, "C 2p": {"electrons_per_atom": 1.4, "centre_eV": -6.16, "lower_mark_eV": -7.0, "upper_mark_eV": -5.7}, "O 2p": {"electrons_per_atom": 4.9, "centre_eV": -3.33, "lower_mark_eV": -7.4, "upper_mark_eV": -0.8}}, "shares_within_0.3_eV_of_the_valence_band_top_percent": {"O 2p": 98, "Ba 5d": 1, "the rest": 1}, "shares_within_0.3_eV_of_the_conduction_band_bottom_percent": {"C 2p": 35, "Ba 5d": 35, "O 2p": 18, "the rest": 12}, "shares_of_the_highest_filled_state_percent": {"O 2p": 98, "Ba 5d": 1, "the rest": 1}, "shares_of_the_lowest_empty_state_percent": {"Ba 5d": 60, "C 2p": 26, "O 2p": 8, "the rest": 6}}, "structure": {"cell": {"a": 5.031, "c": 16.669}, "sites": [["Ba", "3a", 0, 0, 0], ["Mg", "3b", 0, 0, 0.5], ["C", "6c", 0, 0, 0.2395], ["O", "18f", 0.0408, 0.4908, 0.9083]], "relaxed_in": "r²SCAN", "starting_structure": "a calculated one from the Alexandria database"}, "ground_state": {"method": "r²SCAN", "program": "our DFT code", "energy_above_hull_meV_per_atom": 2, "magnetic_order": "none"}, "notes_on_the_results": {"notes": ["The highest energy at which Ba 5p holds most of the states is −10.70 eV, and the next band begins 1.40 eV above that."]}, "run_times": {"this_property": ["Our DFT code, r²SCAN single point with density of states, 2 runs (10 atoms, 6×6×6 k-mesh, 13×13×13 k-mesh for the density of states): 13 s each on 16 vCPUs (AMD EPYC).", "Of these, the runs added for the analysis of the shells (methods run: r²SCAN) used 3.5 vCPU-minutes.", "Of these, the runs added for the analysis of the band edges (methods run: r²SCAN) used 3.5 vCPU-minutes.", "A calculation may also rest on runs that weren't added for it."]}}